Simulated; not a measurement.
{"formula": "Cu2ZnSnS4", "space_group": "Pmn2_1", "property": "spin–orbit splittings at the band edges", "method": {"name": "r²SCAN with spin–orbit coupling", "program": "dft", "known_error": "In our tests on 11 semiconductors with no atom heavier than tellurium, r²SCAN's split-off energies were typically 5% under the measured ones (in Carrier and Wei, arXiv:cond-mat/0403409), while its gaps are usually too narrow, and its spin splittings have had only one test against measurement (Sakano et al., arXiv:1205.3005)."}, "notes": ["The bands, and so the gap, were made self-consistent with spin–orbit coupling, with no atom moved.", "The remaining notes are on the crystal's structure and ground state.", "A real form can lie above another if it is made at high pressure or temperature. DFT can also misrank two forms, as r²SCAN puts rutile above anatase, and hcp Co above bcc.", "r²SCAN puts Cu's and Ag's filled d levels too high, so such a compound's gap is typically 0.6 to 1.1 eV too narrow, and can close."], "caution": "Some of these results are doubtful; see the notes after them.", "structure": {"cell": {"a": 7.606, "b": 6.615, "c": 6.305}, "sites": [["Cu", "4b", 0.2508, 0.1682, 0], ["Zn", "2a", 0, 0.3341, 0.4952], ["Sn", "2a", 0, 0.6639, 0.9957], ["S", "2a", 0, 0.3177, 0.8669], ["S", "2a", 0, 0.6711, 0.383], ["S", "4b", 0.2432, 0.1554, 0.3626]], "relaxed_in": "r²SCAN", "starting_structure": "a calculated one from the Materials Project"}, "values": {"r²SCAN_gap_without_the_coupling_eV": 0.39, "r²SCAN_gap_with_the_coupling_eV": 0.39, "valence_top_at": "Γ", "conduction_bottom_at": "Γ", "valence_spin_splitting_meV": 2, "valence_spin_splitting_coefficient_α_eV_Å": 0.05, "conduction_spin_splitting_meV": 1, "conduction_spin_splitting_coefficient_α_eV_Å": 0.12}, "ground_state": {"method": "r²SCAN", "program": "dft", "energy_above_hull_meV_per_atom": 10, "magnetic_order": "none"}, "notes_on_the_results": {"notes": ["r²SCAN's gap with the coupling, 0.39 eV, is well under HSE06's with spin–orbit coupling, 1.22, which can make the spin splittings many times too large.", "Without the coupling, neither edge is a threefold level that lies clear of the other bands, so no split-off energy is given.", "Spins at the valence edge: the band's two branches lie 1.6 meV apart. The edge lies 0.015 Å⁻¹ from Γ, where time reversal makes them meet, and under 1 meV higher than the band there. Near Γ they part by 2αk, with a linear coefficient α of 0.05 eV Å across [0 0 1] and next to nothing along it. The spins turn the opposite way to k as k goes round the point, in Dresselhaus's pattern. Their component along any one axis makes up at most 79% of their squared length, with each direction of k weighted by its splitting squared. By the same measure, Rashba's pattern makes up 9%.", "Spins at the conduction edge: the band's two branches lie within 1 meV of each other. Near Γ they part by 2αk, with a linear coefficient α of 0.12 eV Å along [1 0 0] and next to nothing across it. The spins mix Rashba's pattern with Dresselhaus's. Their component along any one axis makes up at most 89% of their squared length, with each direction of k weighted by its splitting squared. By the same measure, Rashba's pattern makes up 19%.", "The remaining notes are on the crystal's structure and ground state.", "Another structure of this formula, a measured one (COD 4328658) in space group I-4, lies 8 meV per atom below the crystal."]}, "run_times": {"this_property": ["r²SCAN+SOC single point with band energies (16 atoms, 48 k-points, with a search for the band edges over many further k-points): 6.5 min on 16 vCPUs (AMD EPYC)."]}}